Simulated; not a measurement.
{"formula": "HfTi2Ru", "space_group": "Immm", "property": "optical response and colour of a metal", "method": {"name": "r²SCAN", "program": "dft", "known_error": "In our tests on 21 metals, its reflectance near 633 nm missed the measured one by 4 percentage points in the median, but by 19 to 28 in copper, TiN and AuAl₂, and in an earlier test by 38 in VN."}, "notes": ["The spectrum is that of independent particles, without local fields or spin–orbit coupling. The free electrons' damping isn't calculated, but taken as 0.1 eV. The transitions between bands are smeared by 0.1 eV, and their lifetimes, which would smooth peaks and dips, are left out.", "A reflectance is a flat surface's at normal incidence, and the colour is that of its mirror reflection in daylight. They and ε are means over polarisations. The film is free-standing and has that mean ε, and the sunlight is AM1.5G. The sphere is far smaller than the wavelength, and a value for a range is a mean over photon energy.", "The lowest plasmon is taken as the first energy at which ε₁ rises through zero with an ε₂ under 2, or under 5 if that zero is sharp. The strongest peak of energy loss can lie far higher. Over 8 eV ε₁ often grazes zero, so the plasmon can be many eV wide, and another zero could have counted. Its energy hasn't been tested against measurement."], "structure": {"cell": {"a": 3.156, "b": 4.598, "c": 9.363}, "sites": [["Hf", "2a", 0, 0, 0], ["Ti", "4j", 0.5, 0, 0.2753], ["Ru", "2c", 0.5, 0.5, 0]], "relaxed_in": "r²SCAN", "starting_structure": "a calculated one from the Alexandria database"}, "values": {"unscreened_plasma_energy_of_free_electrons_eV": 3.85, "least_unscreened_plasma_energy_over_polarisations_eV": 3.42, "polarisation_of_plasmon_and_onset": "along a", "lowest_plasmon_eV": 9.6, "interband_onset_eV": null, "reflectance_percent": {"450 nm": 56, "550 nm": 56, "633 nm": 57, "650 nm": 58}, "permittivity_at_633_nm": {"ε1": 4.1, "ε2": 28}, "interband_ε2": {"0.5 eV": 48, "0.75 eV": 33, "1 eV": 26, "1.25 eV": 28, "1.5 eV": 28, "2 eV": 27, "3 eV": 16, "5 eV": 12}, "colour_CIELAB": {"L*": 80, "a*": -1, "b*": 1, "C*": 1}, "sunlight_absorbed_by_an_opaque_piece_percent": 42, "daylight_through_a_10_nm_film_percent": 17, "width_of_hyperbolic_range_eV": 0.0, "absorption_of_a_small_sphere_in_water_um2_per_um3": {"400 to 700 nm": 12, "700 to 1350 nm": 4.0}, "mean_interband_ε2_from_800_to_2500_nm": 31}, "ground_state": {"method": "r²SCAN", "program": "dft", "energy_above_hull_meV_per_atom": 6, "magnetic_order": "none"}, "notes_on_the_results": {"notes": ["The free electrons' plasma energy is 3.85 eV (4.4 along a, 3.4 along b and 3.7 along c). The plasmon is given for light polarised along a, where the crystal conducts best. That polarisation's ε₁ first rises through zero at 0.81 eV, but with an ε₂ of 28 that is too damped to count as a plasmon. The lowest zero that is sharp, or has little loss, is the plasmon at 9.60 eV.", "For light polarised along a, the ε₂ of the transitions between bands is already over 1 at 0.3 eV, the lowest energy that is looked at, so no onset is given. A clear window, in which it stays under 1 just above the plasmon, is looked for only where the plasmon lies under 5 eV.", "At 633 nm, depending on the polarisation, it reflects 59% along a, 57% along b and 56% along c, a contrast of 3 points.", "The absorption of a small sphere of it in water has no strong, clear peak between 0.5 and 5 eV, but rises to 44 μm² per μm³ by 5 eV. The sphere's plasmon needs ε₁ near −3.5 and a small ε₂.", "From 2.09 eV to 3.14 eV, ε₁ is negative for one polarisation and positive for another, and that is the widest of several such stretches. But to count as hyperbolic it has to be larger in size than ε₂ in both, and no such range is 0.05 eV wide. Within that stretch it comes nearest at 2.42 eV, where ε is −4.3 + 25i along a, −0.11 + 23i along b and 4.7 + 26i along c."]}, "run_times": {"this_property": ["r²SCAN single point with independent-particle optics (4 atoms, 960 k-points, 480-point k-mesh for the optics, 75 bands, k·p interpolation between the k-points): 61 s on 4 vCPUs (AMD EPYC)."]}}